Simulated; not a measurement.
{"formula": "BaSrHfSnO6", "space_group": "F-43m", "property": "effective masses", "method": {"name": "r²SCAN without spin–orbit coupling or phonons, as the bare bands' conductivity masses, averaged over each edge's carriers at 300 K", "program": "The DFT code and BoltzTraP2 26.3.1", "known_error": "In our tests against HSE06 with spin–orbit coupling, r²SCAN's mean masses were 8% off for the electrons of 12 semiconductors and 13% off for the holes of nine, which were mostly too light."}, "notes": ["The distance to the next band is the least at one k-point, among the states within 0.1 eV of the edge.", "The remaining notes are on the crystal's structure and ground state.", "The gap in r²SCAN is typically 20 to 30% too narrow, by our tests."], "values": {"electron_mass_mₑ": 0.38, "electron_density_of_states_mass_mₑ": 0.37, "effective_density_of_conduction_states_at_300_K_per_cm3": 5.6e+18, "conduction_bottom_at": "Γ", "distance_to_the_next_conduction_band_eV": 0.65, "hole_mass_mₑ": 2.0, "hole_density_of_states_mass_mₑ": 6.2, "effective_density_of_valence_states_at_300_K_per_cm3": 3.9e+20, "valence_top_at": "Γ", "distance_to_the_next_valence_band_eV": 0.0}, "structure": {"cell": {"a": 8.242}, "sites": [["Ba", "4a", 0, 0, 0], ["Sr", "4b", 0.5, 0.5, 0.5], ["Hf", "4c", 0.25, 0.25, 0.25], ["Sn", "4d", 0.75, 0.75, 0.75], ["O", "24g", -0.0008, 0.25, 0.25]], "relaxed_in": "r²SCAN", "starting_structure": "a calculated one from the Materials Project"}, "ground_state": {"method": "r²SCAN", "program": "dft", "energy_above_hull_meV_per_atom": 19, "magnetic_order": "none"}, "notes_on_the_results": {"notes": ["Three bands meet at the valence top."]}, "run_times": {"this_property": ["r²SCAN single point with band energies, 4 runs (10 atoms, 4×4×4 k-mesh): from 9 s (bands at 14 k-points) to 35 s (bands at 143 k-points) on 4 vCPUs (AMD EPYC), summing to 72 s.", "r²SCAN single point with band energies, 2 runs (10 atoms, 4×4×4 k-mesh, bands at 320 k-points): 9 to 15 s each on 16 vCPUs (AMD EPYC).", "BoltzTraP2, band interpolation and Boltzmann transport (10 atoms, 7 bands, 259 irreducible k-points): 13 s on 4 vCPUs (AMD EPYC).", "Together these used 12 vCPU-minutes."]}}